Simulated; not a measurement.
{"formula": "FrYbCl3", "space_group": "Pm-3m", "property": "band gap", "method": {"name": "HSE06, without phonons or spin–orbit coupling, but for the values that name the coupling", "program": "dft", "known_error": "In our tests on two compounds of divalent ytterbium, HSE06's gap without spin–orbit coupling was 0.3 and 0.85 eV narrower than the measured one."}, "notes": ["The change that spin–orbit coupling makes to the gap is from HSE06 made self-consistent with it.", "HSE06 puts ytterbium's filled 4f levels too high, so a gap that starts from them is too narrow, and far too narrow with the coupling.", "The remaining notes are on the crystal's structure and ground state.", "Nearly all the compounds of Fr from which the hull is built are copies of like elements' compounds, so a missing competing phase is likelier than usual.", "r²SCAN binds trivalent Yb too weakly, by about 0.6 eV for each Yb atom beyond its usual error, and divalent YbCl₂ by 0.4, in our tests against measurement.", "r²SCAN puts ytterbium's filled 4f states too high, so the real gap may be much wider than r²SCAN's.", "The ground state's two gaps alone don't show whether spin–orbit coupling has inverted the bands."], "values": {"band_gap_eV": 2.9, "gap_type": "direct", "valence_top_at": "Γ", "conduction_bottom_at": "Γ", "least_direct_gap_eV": 2.9, "band_gap_with_spin_orbit_eV": 2.26, "least_direct_gap_with_spin_orbit_eV": 2.26}, "structure": {"cell": {"a": 5.383}, "sites": [["Fr", "1a", 0, 0, 0], ["Yb", "1b", 0.5, 0.5, 0.5], ["Cl", "3c", 0, 0.5, 0.5]], "relaxed_in": "r²SCAN+rVV10", "starting_structure": "a guess, made by putting other elements into another crystal's structure, with its cell estimated from like compounds, by learned potentials and a fit to DFT's volumes"}, "ground_state": {"method": "r²SCAN+rVV10", "program": "dft", "energy_above_hull_meV_per_atom": 0, "band_gap_eV": 0.81, "band_gap_with_spin_orbit_eV": 0.28, "magnetic_order": "none"}, "notes_on_the_results": {"notes": ["The remaining notes are on the crystal's structure and ground state.", "The crystal's relaxation began in space group I4/mcm with 10 atoms in the primitive cell, and ended within 0.03 Å of the higher symmetry of space group Pm-3m."]}, "run_times": {"this_property": ["HSE06 single point with band energies (5 atoms, 5×5×5 k-mesh, bands at 3 k-points): 93 s on 16 vCPUs (AMD EPYC).", "HSE06+SOC single point (5 atoms, 5×5×5 k-mesh): 35 min on 32 vCPUs (Intel Xeon).", "Together these used 19 vCPU-hours."]}}